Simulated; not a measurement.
{"step": "CNH2* → CNH* + H*", "face": "Al₃Sc(111)", "about": "Part of a network of reactions for the thermal atomic layer deposition of Al3Sc on itself. The slab was cut from the crystal at rev-vdW-DF2's lattice (a = 4.094 Å), and is 7.3 Å thick, with its lowest 50% of atoms held and Al and Sc outermost. In rev-vdW-DF2 it had the lowest surface energy of 9 endings of 5 low-index faces that aren't polar, each in its smallest cell, at chemical potentials midway between those of the film's equilibria with its two neighbouring solids. In rev-vdW-DF2's tests of this slab with Cl, CO and an adatom, a finer k-mesh than the energies' moved an energy of adsorption by up to 0.03 eV (2.3%), a wider cell (where the site was the same) by 0.04 eV (2.8%), and more held layers by 0.11 eV (7.6%), where the percentages are of those energies' mean size.", "method": "Plane-wave PAW DFT in our DFT code. rev-vdW-DF2 made the structures and vibrations, from starts that learned potentials proposed, and r²SCAN+rVV10, optB88-vdW and RPBE are single points on those structures. optB88-vdW is close kin to rev-vdW-DF2, so their agreement shows little, and RPBE has no dispersion, so it binds large fragments too weakly. A star marks what is adsorbed. Each fragment is alone in its cell on a clean face, where a film that grows is crowded and rough. Energies are electronic, with no zero-point energy unless they say so. The slab is Al48Sc16, with its lowest 32 atoms held, in a cell of 1.16 nm² by 22.5 Å, with a dipole correction. Its k-mesh is 2×2 shifted for structures and 3×3 shifted for energies, which are extrapolated from a Gaussian smearing of 0.2 eV. Each energy had a search for lower electronic states. rev-vdW-DF2's also tested for a magnet, and the other methods have spin only where it found one. Wavenumbers are with the slab held still, so by the reduced mass the stretch of a bond to one of its atoms is too low, by up to about half where that atom is much the lighter. Reactants and products are each at their lowest found, and apart, from runs that aren't among those timed here. Atoms count as bonded within 1.22 times the sum of their covalent radii plus 0.1 Å, and hollows of different stacking aren't told apart.", "search": "The learned potential PET-MAD began 18 scans and 40 guesses with the bonds half made, and refined the lowest, which it also tried at 24 other places. Another learned potential climbed from 32 copies of the lowest tops. DFT tried 3 of the lowest paths, and a lower one may exist. Moves between sites and conformers are taken to be faster than the step. One calculator jumped between all these structures, which is the likely cause of any warning on its trajectory's energy.", "known_errors": ["Against 15 barriers of small molecules on Ru, Rh, Ir and NiAl, derived from measurements (three are those of functionals that match molecular beams, one of them RPBE), the mean absolute error was 0.41 eV (46% of the mean size) in rev-vdW-DF2, 0.50 (55%) in r²SCAN+rVV10, 0.35 (39%) in optB88-vdW and 0.16 (18%) in RPBE. On average rev-vdW-DF2 put the 7 from the gas 0.56 eV (77%) too low, the 5 splittings on the surface 0.29 eV (31%) too low and the 3 recombinations 0.28 eV (22%) too high. In rev-vdW-DF2, 29 differences between them of over 0.2 eV (0.87 on average) were 58% off, and 86% had the right sign. So rev-vdW-DF2 missed our pass mark (0.2 eV and 25%, with differences under 50% off and 85% right in sign). RPBE met it. Trends between faces are barely tested. No measured case had a halogen, a precursor or a large ligand, or was on Mo or a silicide.", "A random 162 steps were searched again on PET-MAD alone, about three times as hard and from another seed. In rev-vdW-DF2 its top was over 0.1 eV lower (about 14% of a typical barrier) in 24, and that much higher in 11. Only 10 of the lower ones were converged saddles that lead to the products, and those were at most 0.5 eV lower.", "As a test of the program alone, VASP made r²SCAN+rVV10 single points on the same structures for 1099 steps of smaller fragments without spin. Its barriers differed from our DFT code's by a mean 0.004 eV (0.6% of their mean size), and by at most 0.03."], "outcome": "The top is a saddle that was converged on DFT's forces, with a negative curvature along its mode. DFT relaxations from its two sides gave the structures before and after it. Those could stop at 0.05 eV/Å, so either may be a shelf and no true minimum.", "top_above_the_reactants_eV": {"rev-vdW-DF2": 1.14, "r²SCAN+rVV10": 1.22, "optB88-vdW": 1.16, "RPBE": 1.15, "range": "0.08 eV, 7% of their mean size (0.08 eV without RPBE)"}, "reaction_energy_eV": {"rev-vdW-DF2": -0.08, "r²SCAN+rVV10": -0.22, "optB88-vdW": -0.15, "RPBE": 0.19, "range": "0.41 eV, 256% of their mean size (0.14 eV without RPBE)", "signs": "differ, but only by RPBE's"}, "rates": {"about": "By transition-state theory, at kT/h over the highest in free energy of the top and the two sides, with no tunnelling, diffusion or count of equivalent paths. Where two fragments meet, a constant is per site, and is to be multiplied by both coverages. The adsorbate's atoms vibrate harmonically on a rigid slab, with imaginary modes and those under 50 cm⁻¹ raised to that, which understates the entropy of what is loosely bound.", "°C": [200, 300, 400], "forward": {"rev-vdW-DF2_zero_point_change_to_the_top_eV": -0.24, "rev-vdW-DF2_prefactor_over_the_top_at_300_°C_per_s": "1.3e+13", "log10_rate_constant_per_s": {"rev-vdW-DF2": [3.5, 5.2, 6.5], "r²SCAN+rVV10": [2.6, 4.5, 5.9], "optB88-vdW": [3.2, 5.0, 6.3], "RPBE": [3.3, 5.1, 6.3], "range": [0.9, 0.7, 0.6], "range_without_RPBE": [0.9, 0.7, 0.6]}}, "backward": {"rev-vdW-DF2_zero_point_change_to_the_top_eV": -0.05, "rev-vdW-DF2_prefactor_over_the_top_at_300_°C_per_s": "1.7e+13", "log10_rate_constant_per_s": {"rev-vdW-DF2": [0.7, 3.0, 4.6], "r²SCAN+rVV10": [-1.6, 1.0, 2.9], "optB88-vdW": [-0.3, 2.1, 3.8], "RPBE": [3.4, 5.2, 6.4], "range": [5.0, 4.2, 3.5], "range_without_RPBE": [2.3, 2.0, 1.7]}}}, "in_rev-vdW-DF2": {"apart": {"CNH2*": "C to 2 Al and 1 Sc; N to 1 Sc", "CNH*": "C to 3 Al and 1 Sc; N to 2 Al and 1 Sc", "H*": "H to 2 Al and 1 Sc"}, "along_the_path": {"before": {"eV_against_the_top_on_the_structures_mesh": -1.15, "parting_N2–H3_Å": 1.02, "bonded": "C to 2 Al and 1 Sc; N to 1 Sc"}, "top": {"eV_against_the_top_on_the_structures_mesh": 0.0, "parting_N2–H3_Å": 1.51, "bonded": "C to 2 Al and 1 Sc; N to 1 Sc; H to 1 Al and 1 Sc"}, "after": {"eV_against_the_top_on_the_structures_mesh": -0.77, "parting_N2–H3_Å": 2.81, "bonded": "C to 2 Al and 1 Sc; N to 1 Sc; H to 2 Al and 1 Sc"}}, "at_the_top": {"bonds_to_the_slab_Å": {"C1–Al(s)": [2.04, 2.04], "C1–Sc(s)": [2.34], "N2–Sc(s)": [2.39], "H3–Al(s)": [2.01], "H3–Sc(s)": [2.09]}, "own_bonds_Å": {"C1–N2": 1.32, "N2–H4": 1.03}, "bader_charge_e": -1.88, "bader_charges_e": {"C1": -0.82, "N2": -1.13, "H3": -0.3, "H4": 0.37}, "work_function_eV": {"clean": 4.43, "with_it": 4.37}, "d_band_centre_of_the_bonded_atoms_when_clean_eV": 1.95, "largest_move_of_a_slab_atom_Å": 0.21, "wavenumbers_cm-1": "1273i 199 257 327 380 430 574 684 1062 1162 1310 3270", "structure_Å": "C1 0.00 0.00 1.26; N2 0.72 -0.79 2.03; H3 0.98 -2.12 1.37; H4 1.47 -0.40 2.62; Sc(s) 1.62 -0.87 -0.18; Al(s) -1.35 -0.84 -0.03; Al(s) 0.21 1.72 0.19; Al(s) 0.23 -3.39 0.01"}}, "run_times": ["a search for a fragment's poses with the learned potential PET-MAD (68 atoms): 145 s on 16 vCPUs (AMD EPYC).", "a search for a step's saddles with the learned potential PET-MAD (68 atoms): 670 s on 16 vCPUs (AMD EPYC).", "rev-vdW-DF2 search for a saddle and its ends in our DFT code, with the learned potential PET-MAD choosing the steps (68 atoms): 511 s on 16 vCPUs (AMD EPYC).", "rev-vdW-DF2 relaxation of a slab in our DFT code (64 atoms): 17 s on 16 vCPUs (AMD EPYC).", "rev-vdW-DF2 single point on a slab in our DFT code, with a search for lower electronic states, 3 runs (64 to 68 atoms): 12 to 183 s each on 16 vCPUs (AMD EPYC).", "r²SCAN+rVV10 single point on a slab in our DFT code, with a search for lower electronic states, 2 runs (64 to 68 atoms): 69 to 117 s each on 16 vCPUs (AMD EPYC).", "optB88-vdW single point on a slab in our DFT code, with a search for lower electronic states, 2 runs (64 to 68 atoms): 29 to 45 s each on 16 vCPUs (AMD EPYC).", "RPBE single point on a slab in our DFT code, with a search for lower electronic states, 2 runs (64 to 68 atoms): 25 to 29 s each on 16 vCPUs (AMD EPYC).", "searches for saddles and their ends with a learned potential, and not DFT (68 atoms): 15 s on one shared H100.", "rev-vdW-DF2 force constants of an adsorbate by finite differences in our DFT code (68 atoms): 358 s on 16 vCPUs (Intel Xeon)."]}